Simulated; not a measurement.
{"film": "borophosphosilicate glass with three B and two P to 14 Si", "guest": "Rh", "method": "Plane-wave PAW DFT in our DFT code, at Γ, in fixed periodic cells with one added atom of the guest. Many starts were proposed by a learned potential, and r²SCAN found every structure here, with a cutoff of 330 eV, coarse grids and a held total spin. Energies are single points at those structures, with a free spin and the program's search for lower electronic states, in r²SCAN, r²SCAN+rVV10 and PBEsol at 570 eV, and in HSE06 and DD-PBE0 at 510 eV. (The cutoffs are smooth, and the program's warnings quote their upper ends, 10% higher.) Another method may prefer another site, spin or path than r²SCAN's. DD-PBE0 is PBE0 with 1/ε∞ of exact exchange, here 0.46. A full shell with a wide gap was tested for a magnetic state only in r²SCAN. There is no spin–orbit coupling, and no thermal or zero-point term. A cell's highest filled and lowest empty Kohn–Sham levels are given where they lie at the guest, shifted for its images, which can put them outside the gap.", "cells": "The film is modelled by 5 periodic cells, with no surface, which were chosen from 12 for a low energy and a wide gap. Each was built from chosen groups, with no dangling bond, by Wooten, Winer and Weaire's bond switching on our own rough springs, at a chosen 2.18 g/cm³, so its chemistry is assumed, and a deposited film has more defects. The learned potential PET-MAD-S 1.6 then relaxed each, with or without a brief anneal, and kept whichever of 40 or more local disturbances lowered it, and r²SCAN+rVV10 relaxed it to zero stress. This record uses 2 of them.", "check_against_measurements": "We found no measured energy of solution or charge level to check these against. Ten ions' bonds in silica, two silicate glasses and As₂Se₃ were a mean of 3.7% from those in X-ray absorption, and mostly too long, which missed our mark of 3%. The measured ions have compensating charges nearby, which these lack, and six are in a glass of another composition.", "known_errors": "Cells scatter by a median 0.14 eV, and in 10 trials another seed's first search moved the stablest energy by a mean of 0.15 eV (each about 6% of a typical one), and at worst by 0.65 eV. In cells four times as large, 9 energies at charge +1 moved by a mean of 0.02 eV (about 1%), 16 at +2 by 0.10 eV (2%), and 10 at higher charges by 0.25 eV (5%), and at worst by 0.53 eV. About a tenth of charged sites have a potential that is centred away from the guest, and can be further off. VASP's r²SCAN, at the same structures, differed from 21 energies of solution by a mean of 0.04 eV (1.5%). A search twice as hard found a site over 0.1 eV lower for 16 of 81 charges, and ended that much higher for 3. Real films have rarer and deeper sites, and other defects, than a few small cells do, and their density may differ.", "film_alone": {"atoms_in_a_cell": {"Si": 28, "B": 6, "P": 4, "O": 75}, "density_g_per_cm3": 2.26, "r²SCAN_permittivity_at_Γ_as_a_median_of_three_cells": {"static": 3.95, "optical": 2.19}, "gap_at_Γ_eV": {"r²SCAN": 5.89, "r²SCAN+rVV10": 5.76, "PBEsol": 5.25, "HSE06": 7.01, "DD-PBE0": 9.91}}, "definitions": "An energy of solution is that of moving one atom from its own crystal (fcc Rh, relaxed in each semilocal method on a dense mesh), or from the vacuum, to the lowest site found in a cell. Any electrons go to or from the middle of that method's gap. A real contact sets another Fermi level, and each eV higher adds the charge × 1 eV, so a negative energy needn't mean that the metal dissolves. A charge is the whole cell's, and needn't be the guest's oxidation state. Its images are corrected by Kumagai and Oba's scheme. Charges from −1 to +3 were tried. A learned potential relaxed over 100 starts in a cell, in its voids and its bonds, and at each charge r²SCAN relaxed the lowest few and some others. The guest replaces no atom, so a slow reaction with the film could end lower. A charge has values only if r²SCAN leaves no loose electron, hole or spin in the film in at least half of the cells, though the film's own bonds may take up or give a pair of electrons. A level under 0 or over the gap lies in a band. Two of the film's atoms count as bonded up to 0.33 Å over their covalent radii's sum, unless both are Si, Ge, B or P and they share two or more N, O or C neighbours. A bond is listed as broken or made only if their distance also changes by over 0.5 Å, and a metal's contacts with metals, Si or Ge aren't listed.", "stablest_charge_at_mid-gap": {"r²SCAN": "+1", "r²SCAN+rVV10": "+1", "PBEsol": "0", "HSE06": "+1", "DD-PBE0": "+1"}, "its_mean_energy_of_solution_eV": {"from_its_crystal": {"r²SCAN": 3.02, "r²SCAN+rVV10": 3.01, "PBEsol": 3.82}, "from_the_free_atom": {"r²SCAN": -2.39, "r²SCAN+rVV10": -2.78, "PBEsol": -2.85, "HSE06": -2.27, "DD-PBE0": -2.74}}, "references'_moments_μB": {"the_free_atom": 3.0}, "mean_charge_levels_over_the_valence_edge_eV": {"r²SCAN": {"+3/+2": -0.95, "+2/+1": 0.6, "+1/0": 3.22, "0/−1": 3.68}, "r²SCAN+rVV10": {"+3/+2": -0.9, "+2/+1": 0.62, "+1/0": 3.19, "0/−1": 3.66}, "PBEsol": {"+3/+2": -0.33, "+2/+1": 0.45, "+1/0": 2.28, "0/−1": 2.87}, "HSE06": {"+3/+2": -0.42, "+2/+1": 1.37, "+1/0": 4.36, "0/−1": 4.65}, "DD-PBE0": {"+3/+2": 0.67, "+2/+1": 3.15, "+1/0": 6.78, "0/−1": 6.81}}, "methods_agree_on": {"the_stablest_charge": false, "the_sign_from_its_crystal": true, "the_sign_from_the_free_atom": true}, "by_charge": {"−1": {"mean_from_its_crystal_eV": {"r²SCAN": 4.03, "r²SCAN+rVV10": 4.1, "PBEsol": 4.07}, "mean_from_the_free_atom_eV": {"r²SCAN": -1.38, "r²SCAN+rVV10": -1.69, "PBEsol": -2.61, "HSE06": -0.26, "DD-PBE0": 0.94}, "r²SCAN_lowest_sites": {"cell 1": {"from_its_crystal_eV": 4.13, "charge_correction_in_that_eV": 0.4, "film's_bonds_changed": {"broken": {"P–O": 1}, "made": {"Si–O": 1}}, "neighbours_Å": "O 2.07, B 2.11, P 2.12, O 2.20", "guest's_Bader_charge_e": 0.12, "cell's_moment_μB": 0, "highest_filled_level": {"over_the_film's_valence_edge_eV": 3.47, "share_on_the_guest": 0.8}, "lowest_empty_level": {"over_the_film's_valence_edge_eV": 5.75, "share_on_the_guest": 0.5}, "atoms_within_3.6_Å_of_the_guest_xyz": "O -0.54 -0.11 -2.00; B -0.11 -1.39 -1.58; P -1.95 0.39 0.73; O 0.63 -0.62 2.01; O 1.27 -1.73 -1.82; O 0.81 1.90 -1.93; O -2.01 -0.44 2.15; O -2.21 1.83 0.98; O 2.53 -1.63 0.47; Si -0.64 -0.30 3.02; O -1.00 -2.47 -1.61; Si 1.89 -1.67 1.94; O 2.20 2.31 0.09; O -3.19 -0.25 -0.08; Si 2.71 -1.62 -1.14; Si 0.03 1.16 -3.17"}, "cell 2": {"from_its_crystal_eV": 3.93, "charge_correction_in_that_eV": 0.38, "film's_bonds_changed": {"broken": {"P–O": 1}}, "neighbours_Å": "O 2.02, P 2.12, O 2.20, O 2.31, Si 2.52", "guest's_Bader_charge_e": 0.15, "cell's_moment_μB": 0, "highest_filled_level": {"over_the_film's_valence_edge_eV": 3.72, "share_on_the_guest": 0.81}, "atoms_within_3.6_Å_of_the_guest_xyz": "O 1.99 -0.26 0.24; P 0.37 2.09 -0.03; O -0.22 -2.19 -0.08; O -2.14 0.42 -0.75; Si -1.15 1.05 -1.98; O -0.29 2.39 -1.53; Si 2.69 -0.79 -1.06; P 0.52 -2.77 -1.22; O -0.68 -0.15 -3.01; O 1.95 2.43 -0.34; O -0.10 3.08 0.97; O 1.92 -2.21 -1.56; Si -3.33 0.83 0.27"}}}, "0": {"mean_from_its_crystal_eV": {"r²SCAN": 3.3, "r²SCAN+rVV10": 3.32, "PBEsol": 3.82}, "mean_from_the_free_atom_eV": {"r²SCAN": -2.11, "r²SCAN+rVV10": -2.47, "PBEsol": -2.85, "HSE06": -1.41, "DD-PBE0": -0.91}, "r²SCAN_lowest_sites": {"cell 1": {"from_its_crystal_eV": 3.27, "film's_bonds_changed": {"broken": {"Si–O": 1}}, "neighbours_Å": "O 1.93, O 2.06, Si 2.19", "guest's_Bader_charge_e": 0.06, "cell's_moment_μB": 1.0, "guest's_Hirshfeld_moment_μB": 0.9, "highest_filled_level": {"over_the_film's_valence_edge_eV": 2.36, "share_on_the_guest": 0.84}, "lowest_empty_level": {"over_the_film's_valence_edge_eV": 3.79, "share_on_the_guest": 0.81}, "atoms_within_3.6_Å_of_the_guest_xyz": "O 1.02 1.64 0.00; O -1.20 -1.65 0.30; Si 1.83 -0.93 -0.78; O -1.20 1.88 2.13; O 1.48 -2.10 -1.88; O 2.66 -1.75 0.39; O 2.92 0.05 -1.53; O 0.73 0.52 3.22; O -2.11 1.44 -2.18; Si 1.35 3.00 -0.70; P -1.36 -3.12 0.24; O -1.07 -1.88 -2.67"}, "cell 2": {"from_its_crystal_eV": 3.32, "film's_bonds_changed": {"broken": {"P–O": 1}}, "neighbours_Å": "O 1.97, P 2.15, O 2.19", "guest's_Bader_charge_e": 0.55, "cell's_moment_μB": 1.0, "guest's_Hirshfeld_moment_μB": 0.86, "highest_filled_level": {"over_the_film's_valence_edge_eV": 1.8, "share_on_the_guest": 0.79}, "lowest_empty_level": {"over_the_film's_valence_edge_eV": 3.69, "share_on_the_guest": 0.76}, "atoms_within_3.6_Å_of_the_guest_xyz": "O 1.92 -0.09 -0.43; P -0.08 2.01 -0.75; O -0.73 -1.80 -0.99; O -0.83 2.89 0.17; O -0.67 2.01 -2.26; Si 2.43 -0.70 -1.79; O 1.38 2.58 -1.06; P 0.09 -2.59 -1.96; O 1.53 -2.08 -2.14; O -2.85 0.62 -1.75"}}}, "+1": {"mean_from_its_crystal_eV": {"r²SCAN": 3.02, "r²SCAN+rVV10": 3.01, "PBEsol": 4.17}, "mean_from_the_free_atom_eV": {"r²SCAN": -2.39, "r²SCAN+rVV10": -2.78, "PBEsol": -2.51, "HSE06": -2.27, "DD-PBE0": -2.74}, "r²SCAN_lowest_sites": {"cell 1": {"from_its_crystal_eV": 2.92, "charge_correction_in_that_eV": 0.39, "film's_bonds_changed": "none", "neighbours_Å": "O 2.14, O 2.15, O 2.59", "guest's_Bader_charge_e": 0.78, "cell's_moment_μB": 2.0, "guest's_Hirshfeld_moment_μB": 1.82, "highest_filled_level": {"over_the_film's_valence_edge_eV": 1.84, "share_on_the_guest": 0.86}, "lowest_empty_level": {"over_the_film's_valence_edge_eV": 3.54, "share_on_the_guest": 0.89}, "atoms_within_3.6_Å_of_the_guest_xyz": "O -0.61 1.48 -1.42; O 0.39 -1.65 1.32; O -2.03 -1.42 -0.75; O 0.25 -1.82 -1.96; O 2.63 0.99 0.04; Si -1.34 -1.69 -2.21; O 2.65 -1.44 -1.13; P 0.16 -3.11 1.20; O 0.34 2.00 2.84; Si 3.49 -0.37 -0.29; Si 1.79 -1.99 -2.36"}, "cell 2": {"from_its_crystal_eV": 3.12, "charge_correction_in_that_eV": 0.4, "film's_bonds_changed": "none", "neighbours_Å": "O 2.27, O 2.29, O 2.34", "guest's_Bader_charge_e": 0.76, "cell's_moment_μB": 2.0, "guest's_Hirshfeld_moment_μB": 1.83, "highest_filled_level": {"over_the_film's_valence_edge_eV": 1.63, "share_on_the_guest": 0.9}, "lowest_empty_level": {"over_the_film's_valence_edge_eV": 3.5, "share_on_the_guest": 0.88}, "atoms_within_3.6_Å_of_the_guest_xyz": "O 0.20 2.12 -0.78; O -0.24 -0.88 -2.10; O -1.94 -1.06 0.77; O -0.29 0.60 2.67; O 1.27 -1.46 2.31; O 1.93 1.04 -2.17; Si -3.08 0.13 0.82; P 0.99 2.29 -2.01; O -2.59 1.34 1.74; Si 0.14 -0.84 3.30; Si -2.30 -2.60 0.34; O -3.40 0.59 -0.68; P 0.49 -1.76 -3.03; Si -1.39 1.81 2.73"}}}, "+2": {"mean_from_its_crystal_eV": {"r²SCAN": 5.36, "r²SCAN+rVV10": 5.27, "PBEsol": 6.34}, "mean_from_the_free_atom_eV": {"r²SCAN": -0.04, "r²SCAN+rVV10": -0.51, "PBEsol": -0.34, "HSE06": -0.14, "DD-PBE0": -0.94}, "r²SCAN_lowest_sites": {"cell 1": {"from_its_crystal_eV": 5.16, "charge_correction_in_that_eV": 1.58, "film's_bonds_changed": "none", "neighbours_Å": "O 2.05, O 2.05, O 2.41, O 2.53, O 2.60", "guest's_Bader_charge_e": 1.32, "cell's_moment_μB": 3.0, "guest's_Hirshfeld_moment_μB": 2.48, "lowest_empty_level": {"over_the_film's_valence_edge_eV": -0.24, "share_on_the_guest": 0.78}, "atoms_within_3.6_Å_of_the_guest_xyz": "O -0.82 1.55 -1.06; O 0.17 -1.49 1.40; O 0.07 -1.55 -1.84; O -2.13 -1.25 -0.56; O 2.36 1.08 0.10; O 2.36 -1.35 -0.87; Si -1.55 -1.54 -2.07; P -0.07 -2.97 1.38; Si 1.63 -1.85 -2.21; Si 3.32 -0.23 -0.22; P -1.36 2.66 -1.90; O -1.85 -0.31 -3.06"}, "cell 2": {"from_its_crystal_eV": 5.56, "charge_correction_in_that_eV": 1.63, "film's_bonds_changed": "none", "neighbours_Å": "O 2.12, O 2.12, O 2.26", "guest's_Bader_charge_e": 1.31, "cell's_moment_μB": 3.0, "guest's_Hirshfeld_moment_μB": 2.5, "lowest_empty_level": {"over_the_film's_valence_edge_eV": -0.51, "share_on_the_guest": 0.83}, "atoms_within_3.6_Å_of_the_guest_xyz": "O 0.12 2.02 -0.63; O -0.21 -0.87 -1.92; O -1.94 -0.83 0.80; O -0.34 0.80 2.68; O 1.16 -1.25 2.33; O 1.86 1.13 -2.08; P 0.92 2.35 -1.87; Si -3.15 0.34 0.90; Si -2.35 -2.41 0.42; O -0.99 -3.24 0.33; Si 0.06 -0.63 3.37; P 0.51 -1.67 -2.98; O -2.61 1.55 1.78; O -3.46 0.76 -0.61"}}}, "+3": {"mean_from_its_crystal_eV": {"r²SCAN": 9.26, "r²SCAN+rVV10": 9.05, "PBEsol": 9.3}, "mean_from_the_free_atom_eV": {"r²SCAN": 3.85, "r²SCAN+rVV10": 3.26, "PBEsol": 2.62, "HSE06": 3.79, "DD-PBE0": 3.35}, "r²SCAN_lowest_sites": {"cell 1": {"from_its_crystal_eV": 9.15, "charge_correction_in_that_eV": 3.43, "film's_bonds_changed": {"broken": {"Si–O": 1}, "made": {"Si–O": 2}}, "neighbours_Å": "O 1.97, O 1.98, O 2.05, O 2.11, O 2.16", "guest's_Bader_charge_e": 1.48, "cell's_moment_μB": 0, "lowest_empty_level": {"over_the_film's_valence_edge_eV": -1.22, "share_on_the_guest": 0.64}, "atoms_within_3.6_Å_of_the_guest_xyz": "O -1.74 0.91 -0.13; O 0.75 0.20 -1.82; O -0.64 -1.82 -0.68; O 1.45 -1.41 0.60; O 0.60 1.92 0.78; Si 0.74 -2.73 -0.28; O 2.14 0.51 2.19; P 1.76 -0.82 -2.44; P -2.14 2.16 -0.90; Si -2.31 -2.10 -0.76; O 1.70 -2.15 -1.69; Si 2.66 -0.91 1.62; Si 2.06 2.02 1.67; O -2.79 -0.92 -1.74; Si -0.34 3.30 0.98; O 0.06 -3.23 1.30; O -2.79 -2.01 0.78; O -1.70 2.13 -2.35"}, "cell 2": {"from_its_crystal_eV": 9.38, "charge_correction_in_that_eV": 3.25, "film's_bonds_changed": {"broken": {"Si–O": 1}, "made": {"Si–O": 1}}, "neighbours_Å": "O 1.85, O 2.04, O 2.11, O 2.25, O 2.47, O 2.67", "guest's_Bader_charge_e": 1.46, "cell's_moment_μB": 2.0, "guest's_Hirshfeld_moment_μB": 1.44, "lowest_empty_level": {"over_the_film's_valence_edge_eV": -1.42, "share_on_the_guest": 0.58}, "atoms_within_3.6_Å_of_the_guest_xyz": "O -0.05 1.35 1.26; O 1.34 -0.98 1.18; O -1.35 1.07 -1.22; O 0.56 -1.18 -1.83; O 2.15 0.71 -1.00; O -2.66 -0.28 0.10; Si 2.18 -0.76 -1.72; B -2.68 0.68 -0.86; O 0.62 2.82 -1.14; Si -0.61 2.33 -2.10; Si -1.12 1.72 2.48; P 2.69 -1.62 0.88; Si 2.13 2.33 -0.87; O 2.81 -1.83 -0.66"}}}}, "run_times": ["the guest's starting places, by geometry alone, 2 runs: 11 s each on 4 vCPUs (Intel Xeon).", "relaxations with a learned potential, and not DFT, 20 runs (114 atoms): 6 to 35 s each on one shared H100.", "relaxations at each charge, in r²SCAN at the searches' cutoff, in our DFT code, 2 runs (114 atoms): 441 to 448 s each on one H100.", "single points in r²SCAN, then r²SCAN+rVV10, then PBEsol, with the search for lower states, in our DFT code, 12 runs (113 to 114 atoms): 68 to 1,434 s each on 8 vCPUs (AMD EPYC, AMD EPYC 9755, Intel Xeon).", "single points in HSE06, then DD-PBE0, with the search for lower states, in our DFT code, 2 runs (113 atoms): 15 to 17 s each on one H200.", "single points in HSE06, then DD-PBE0, with the search for lower states, in our DFT code, 10 runs (114 atoms): 40 to 55 s each on one H100.", "relaxations of the film with the guest taken out, in r²SCAN at the searches' cutoff, in our DFT code, 2 runs (113 atoms): 515 to 757 s each on 4 vCPUs (AMD EPYC 9755).", "single points in r²SCAN, with the search for lower states, in our DFT code (113 atoms): 106 s on 8 vCPUs (AMD EPYC 9755).", "the free atom in r²SCAN, in our DFT code (1 atoms): 34 s on 8 vCPUs (AMD EPYC).", "the free atom in r²SCAN+rVV10, in our DFT code (1 atoms): 91 s on 8 vCPUs (Intel Xeon).", "the free atom in PBEsol, in our DFT code (1 atoms): 21 s on 8 vCPUs (AMD EPYC).", "the free atom in HSE06, in our DFT code (1 atoms): 59 s on 8 vCPUs (Intel Xeon).", "the free atom in DD-PBE0, in our DFT code (1 atoms): 56 s on 8 vCPUs (AMD EPYC).", "the guest's own crystal, relaxed in r²SCAN, in our DFT code (1 atoms): 12 s on 8 vCPUs (AMD EPYC).", "the guest's own crystal, relaxed in r²SCAN+rVV10, in our DFT code (1 atoms): 25 s on 8 vCPUs (Intel Xeon).", "the guest's own crystal, relaxed in PBEsol, in our DFT code (1 atoms): 13 s on 8 vCPUs (AMD EPYC)."]}